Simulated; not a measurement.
{"formula": "Si2ON2", "space_group": "Cmc2_1", "property": "point defect", "of": {"defect": "Ga on Si's site"}, "method": {"name": "HSE06 supercell at one k-point, with the atoms relaxed from where r²SCAN left them after a search in PBEsol, and corrected for its size, with r²SCAN's changes of energy in a larger supercell of 160 atoms", "program": "VASP 6.6.1, with our DFT code for the band gap and the permittivities, and pydefect 0.10.1 for the correction", "known_error": "Only two deep acceptors' levels were checked, which were 0.06 and 0.13 eV deeper than measured; it binds localised holes less deeply than our study in r²SCAN, by up to 2 eV in the widest gaps; those tests had no larger supercell and no relaxation in the hybrid. This method failed a later check on impurities of many sorts, though it would have passed without the cases in Ge. It missed 11 of 52 measured levels, and we allowed at most a fifth. With each missed one put at a band edge, it was off by 17% of the gap on average, and a guess of mid-gap by 24%. That leaves out 54 more, which it hadn't settled or hadn't been run for. Of the 33 in hosts other than Ge it missed 2, and was off by 9%, against that guess's 24%."}, "notes": ["Charges from +1 to −1 were calculated, in a supercell of 80 atoms whose images lie 10.5 Å apart. There, at one mean-value k-point, away from Γ, VASP relaxed 18 defect structures with PBEsol, and then, with r²SCAN, the best at each charge that the defect held. A relaxation stops, often at its first step in the second functional, once it is predicted to gain under 4 meV more in the first or 8 meV in the second, and that gain is counted. One that runs out of steps may have up to 50 meV left. The size correction (after Kumagai and Oba) uses a static permittivity of 5.3 to 6.4 by axis.", "VASP then relaxed the perfect cell and four of the defect's structures in HSE06, on the same lattice. The perfect cell's atoms moved by up to 0.03 Å, which gained 0.02 eV, and the defect's structures were given the same moves beforehand. The valence-band top is the perfect cell's highest level, moved by r²SCAN's step from its k-point to the true top. The gap of 6.59 eV is HSE06's by our DFT code on r²SCAN's structure, less the 0.02 eV by which relaxing narrowed it at the cell's k-point.", "No charge more negative than −1 was calculated, so any level at which this Ga takes electrons into its own s shell is missing. Each charge's spin was chosen at a k-point that splits degenerate levels, and in PBEsol unless another came close there, so a higher one may be the true one. Only the nearest neighbours are listed, so longer bonds may be left out.", "The remaining notes are on the crystal's structure and ground state.", "The gap in r²SCAN is typically 20 to 30% too narrow, by our tests."], "caution": "Some of these results are doubtful; see the notes after them.", "values": {"host_band_gap_eV": 6.59, "stable_charges": [1, 0, -1], "further_charges_may_be_stable": true, "transition_levels": [{"charges": "+1/0", "above_valence_band_eV": 0.01, "below_conduction_band_eV": 6.58}, {"charges": "0/-1", "above_valence_band_eV": 0.78, "below_conduction_band_eV": 5.81}], "capture_of_a_carrier": {"charge_before": 0, "captures": "electron", "zero_phonon_line_eV": 5.81, "relaxation_energy_eV": 1.08, "mean_phonon_energy_meV": 92, "huang_rhys_factor": 11.8, "classical_barrier_to_nonradiative_capture_eV": 5.17, "emission_peak_if_radiative_eV": 4.73, "emission_width_at_300_K_eV": 0.76}}, "structure": {"cell": {"a": 8.885, "b": 5.501, "c": 4.856}, "sites": [["Si", "8b", 0.1768, 0.1506, 0], ["O", "4a", 0, 0.2108, 0.0513], ["N", "8b", 0.2183, 0.1241, 0.6552]], "relaxed_in": "r²SCAN", "starting_structure": "a measured one from the Crystallography Open Database"}, "ground_state": {"method": "r²SCAN", "program": "our DFT code", "energy_above_hull_meV_per_atom": 0, "magnetic_order": "none"}, "notes_on_the_results": {"notes": ["With r²SCAN, VASP also relaxed the states that are stable or nearly so in a larger supercell, of 160 atoms whose images lie 13.2 Å apart, and corrected them likewise. That changed their energies by −0.03 eV at 0 and −0.06 eV at −1. HSE06 wasn't run in that cell, and its energies at those charges are given the same changes.", "As the Fermi level rises through the gap, the defect's charge goes from +1 to 0, then −1. (+1/0) lies 0.01 eV above the valence-band top and 6.58 eV below the conduction-band bottom. (0/−1) lies 0.78 eV above the valence-band top and 5.81 eV below the conduction-band bottom.", "Counting from the valence-band top, the study from r²SCAN's energies, in HSE06's gap of 6.61 eV on r²SCAN's structure, has (0/−1) at 1.42 eV. That study's energy at a charge of 0 isn't plain r²SCAN's, whose self-interaction tends to spread a carrier. The trapped hole's energy is taken from its orbital, as calculated in the same structure without that carrier.", "At a charge of −1, it has 1 O at 1.80 Å and 3 N at 1.87 Å, where Si had 1 O at 1.62 Å and 3 N at 1.72 Å. At a charge of 0, with one unpaired electron and 73% of the atoms' spin on one N, it has 1 O at 1.77 Å and 3 N at 1.84 to 1.98 Å, where Si had 1 O at 1.62 Å and 3 N at 1.72 Å. At a charge of +1, with two unpaired electrons and 72% of the atoms' spin on two N, it has 1 O at 1.75 Å and 3 N at 1.83 to 1.95 Å, where Si had 1 O at 1.62 Å and 3 N at 1.72 Å.", "The defect's own relaxation in HSE06 gained 0.42 eV at +1, 0.01 eV at 0 and 0.01 eV at −1. With self-interaction taken out, the study in r²SCAN traps a hole 1.42 eV from the valence-band top, at a charge of 0. Methods can differ by half an eV or more on such a carrier, even on one structure.", "At a charge of 0 the defect can capture an electron from the conduction-band bottom, which frees 5.81 eV. The atoms then move, by 1.5 amu^½ Å in mass-weighted distance, and give 1.08 eV to phonons, so the emission peaks at 4.73 eV. Of that relaxation, 0.29 eV is the correction for the cell's size, mostly for the ions' polarisation beyond it. The motion and its forces are only those within the cell. By the forces that set off that motion, the phonons' mean energy is 92 meV, and so the Huang–Rhys factor is 12. That makes the band 0.74 eV wide at half its height in the cold, and 0.76 eV at 300 K. The two states' parabolas cross 5.2 eV up, which is the classical barrier to capture without light. Any error in HSE06's gap passes into these energies. Stiff modes rule the phonons' mean energy, so the Huang–Rhys factor is a lower bound. In our one test, HSE06 put the emission of C in GaN 0.6 eV too low.", "No starting structure put a second hole into the first one's distortion, so a state with two may lie lower than any here, which would deepen its level or add one.", "The level (+1/0) lies so near the valence-band top that the charge +1 may not be stable. HSE06 often makes so wide a gap too narrow, by a few tenths of an eV or, in the widest, by over 2 eV, so levels may lie further from one edge or both than is given, and one just inside the true gap may be missed.", "The functionals r²SCAN and HSE06 agree that this defect can turn negative (an acceptor level), but not on whether it can also turn positive (a donor level): in r²SCAN it is stable at a charge of 0 and −1; in HSE06 at +1, 0 and −1. A level counts here however deep it is, and needn't dope the crystal. In r²SCAN a state at a disputed charge isn't counted, so that difference may not be real. Further charges may be stable in each. The one level that can be compared is (0/−1): r²SCAN and HSE06 put it 21% and 12% of the way up their gaps, and differ by 9% of the gap. These results aren't independent: the hybrid starts from r²SCAN's structures and spins and tries no other charge, and r²SCAN takes HSE06's band edges. The defect wasn't calculated in DD-RSH-CAM.", "Across a series of dopants on Si's site in this crystal, r²SCAN, HSE06 and DD-RSH-CAM mostly agree on the trend of the levels that all three give as values. Among 9 dopants, 36 pairs of those levels have the same charges and lie at least 5% of the gap apart in some functional, and all three put 34 of these pairs in the same order. That leaves out any level that one of them doesn't settle, on which they may agree less. On whether a dopant can turn positive, negative, both or neither anywhere in the gap, they agree for 6 of the 7 whose stable charges all three give."]}, "run_times": {"this_property": ["Our DFT code, r²SCAN single point (10 atoms, 72 k-points): 4 s on 4 vCPUs (AMD EPYC).", "Our DFT code, HSE06 single point with band energies (10 atoms, 60 k-points, bands at 2 k-points): 28 s on 16 vCPUs (AMD EPYC).", "Our DFT code, r²SCAN single point with band energies (10 atoms, 180 k-points, bands at 4 k-points): 5 s on 4 vCPUs (AMD EPYC).", "Our DFT code, r²SCAN DFPT Γ-point phonons, permittivity and Born charges with their ground state (10 atoms, 72 k-points, further k-points of its own for the field's response): 14 s on 16 vCPUs (AMD EPYC).", "pydefect, finite-size charge corrections, 31 runs: 1 to 3 s each on 4 vCPUs (AMD EPYC), summing to 78 s.", "Its runs, timed or not, include those on the perfect crystal, and the semilocal search for the defect's structures."]}}